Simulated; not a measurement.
{"formula": "La2AuC2", "space_group": "C2/c", "property": "plasma frequency and Fermi velocity", "method": {"name": "r²SCAN", "program": "The DFT code and BoltzTraP2 26.3.1", "known_error": "In our tests on 28 metals, its plasma frequencies missed the measured ones by 13% in the median and were mostly too high, most of all in the magnets Fe and FeSn, at 1.7 and 2.6 times the measured."}, "notes": ["BoltzTraP2 interpolated the bands from 2018 irreducible k-points. The sums over the Fermi surface are at 300 K, without spin–orbit coupling. The plasma frequency is Drude's, unscreened. All electrons are taken to have one mean free path λ, which isn't calculated. Correlations that make electrons heavier are left out."], "values": {"plasma_frequency_eV": 2.29, "rms_fermi_velocity_1e5_m_per_s": 2.91, "resistivity_times_mean_free_path_1e-16_ohm_m2": 29.6, "lowest_plasma_frequency_eV": 1.69, "highest_plasma_frequency_eV": 2.71, "resistivity_times_mean_free_path_along_best_axis_1e-16_ohm_m2": 21.4, "resistivity_times_mean_free_path_along_worst_axis_1e-16_ohm_m2": 47.8}, "structure": {"cell": {"a": 14.647, "b": 4.279, "c": 7.149, "beta": 102.77}, "sites": [["La", "8f", 0.1446, 0.1763, 0.1355], ["Au", "4e", 0, 0.6635, 0.25], ["C", "8f", 0.227, 0.3687, 0.5271]], "relaxed_in": "r²SCAN", "starting_structure": "a calculated one from the Alexandria database"}, "ground_state": {"method": "r²SCAN", "program": "dft", "energy_above_hull_meV_per_atom": 29, "magnetic_order": "none"}, "notes_on_the_results": {"notes": ["The plasma frequency is 2.71 eV along b, 2.35 at 4° from c and 1.69 at 4° from the normal to the bc plane, with a root mean square of 2.29. On their own k-mesh, these sums have 0.52 states per eV and atom at the Fermi level.", "The resistivity times λ is 21.4 × 10⁻¹⁶ Ω m² along b, 29.7 at 2° from c and 47.8 at 2° from the normal to the bc plane, with a harmonic mean of 29.6."]}, "run_times": {"this_property": ["r²SCAN single point with band energies, 8 runs (10 atoms, 225 k-points): from 13 s (bands at 113 k-points) to 49 s (bands at 1,009 k-points) on 16 vCPUs (AMD EPYC), summing to 3.5 min.", "BoltzTraP2, band interpolation and Boltzmann transport, 4 runs (10 atoms, 4 bands): from 3 s (113 irreducible k-points) to 16 s (2,018 irreducible k-points) on 4 vCPUs (AMD EPYC), summing to 27 s.", "Together these used 57 vCPU-minutes."]}}